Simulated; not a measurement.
{"formula": "LaPtAl", "space_group": "P-62m", "property": "relaxed structure and formation energy", "method": {"name": "r²SCAN", "program": "our DFT code", "known_error": "On alloys and other crystals with few anions or none in our tests, it missed measured formation enthalpies by 0.05 eV per atom and volumes by 1.5% on average. Its competing phases and elements may have used any of our builds. Put on one zero, their energies agreed within 0.13 meV per atom in nine of ten, but about one magnetic run in fifty ended in another state."}, "notes": ["A learned potential took the relaxation's first steps, and DFT finished it. No distortion of lower symmetry was looked for, except any that an order of spins or orbitals brings, so the crystal may be unstable against one.", "The values with spin–orbit coupling rest on a further run, with no atom moved. All the others leave it out. In our tests on six compounds, our DFT code and VASP differed by 0.01 eV per atom on average in the coupling's effect on the formation energy.", "The hull is built from a list of measured and predicted phases of these elements, in the same method. Most of those were relaxed by a learned potential and then loosely by DFT, which in a few left the potential's cell as it was.", "In our tests the cohesive energies of 22 transition metals missed by 0.4 eV per atom on average, and a compound carries its elements' errors in proportion.", "The states at the Fermi level are averaged over about 0.1 eV.", "A label such as Pt1 counts that element's sites, in the structure's order.", "The formation energy is relative to double hcp La, fcc Pt and fcc Al."], "structure": {"cell": {"a": 7.322, "c": 4.235}, "sites": [["La", "3f", 0.4233, 0, 0], ["Pt", "1a", 0, 0, 0], ["Pt", "2d", "1/3", "2/3", 0.5], ["Al", "3g", 0.7769, 0, 0.5]], "relaxed_in": "r²SCAN", "before_relaxation": {"source": "a calculated one from the Open Quantum Materials Database", "space_group": "P-62m", "cell": {"a": 7.3, "c": 4.256}, "sites": [["La", "3f", 0.4222, 0, 0], ["Pt", "1a", 0, 0, 0], ["Pt", "2d", "1/3", "2/3", 0.5], ["Al", "3g", 0.7733, 0, 0.5]]}}, "values": {"formation_energy_eV_per_atom": -1.112, "energy_above_hull_meV_per_atom": 13, "cohesive_energy_eV_per_atom": 5.51, "band_gap_eV": 0.0, "states_at_fermi_level_per_eV_per_atom": 0.65, "unenhanced_sommerfeld_coefficient_mJ_per_K2_per_mol_of_atoms": 1.52, "density_g_per_cm3": 9.15, "volume_Å3_per_atom": 21.85, "magnetic_order": "none", "formation_energy_with_spin_orbit_eV_per_atom": -1.1, "band_gap_with_spin_orbit_eV": 0.0, "states_at_fermi_level_with_spin_orbit_per_eV_per_atom": 0.56, "dimensions_of_bonding": 3, "is_polar": false, "nearest_neighbours_Å": {"Pt–Al": 2.67, "La–Pt": 3.04}, "neighbours": {"La": "5 Pt (4 at 3.04 and 1 at 3.10 Å), 6 Al (2 at 3.34 and 4 at 3.42 Å) and 4 La at 3.79 Å", "Pt1": "6 Al at 2.67 Å and 3 La at 3.10 Å", "Pt2": "3 Al at 2.93 Å and 6 La at 3.04 Å", "Al": "4 Pt (2 at 2.67 and 2 at 2.93 Å), 2 Al at 2.83 Å and 6 La (2 at 3.34 and 4 at 3.42 Å)"}, "lowest_mixture_of_other_formulas": [{"formula": "LaPtAl2", "space_group": "Cmcm", "share_of_atoms": 0.4, "formation_energy_eV_per_atom": -1.019, "structure_is_by_analogy": true}, {"formula": "La3Pt4Al4", "space_group": "Immm", "share_of_atoms": 0.367, "formation_energy_eV_per_atom": -1.185, "structure_is_from": "Alexandria"}, {"formula": "La4Pt3", "space_group": "R-3c", "share_of_atoms": 0.233, "formation_energy_eV_per_atom": -1.126, "structure_is_from": "Alexandria"}], "energy_above_that_mixture_meV_per_atom": -7}, "notes_on_the_results": {"notes": ["The crystal lies 13 meV per atom above another structure of this formula, one from the Materials Project in space group Pnma. That structure has a formation energy of −1.125 eV per atom and 21.8 Å³ per atom, and is listed with 12 atoms in its primitive cell. On its own mesh of k-points, that structure's gap is zero in r²SCAN. The Materials Project or the COD lists a sample in that space group.", "The relaxed crystal is itself among the listed phases, one built by analogy with a form of LaPtIn.", "No lower state came from starting with parallel or opposed spins."]}, "run_times": {"relaxation_and_ground_state": ["The learned potential PET-MAD, first guess at the structure, which DFT may not use (9 atoms): 12 s on 4 vCPUs (AMD EPYC).", "Our DFT code, r²SCAN single point, 10 runs (9 atoms): from 10 s (225 k-points, light settings) to 28 s (225 k-points, spin-polarised, light settings) on 4 vCPUs (AMD EPYC), summing to 2.6 min.", "Our DFT code, r²SCAN single point, 4 runs (18 atoms, spin-polarised, light settings): from 14 s (5×5×5 k-mesh) to 35 s (162 k-points) on 16 vCPUs (AMD EPYC), summing to 93 s.", "Our DFT code, r²SCAN relaxation (9 atoms, 225 k-points, 6 steps): 25 s on 4 vCPUs (AMD EPYC).", "Our DFT code, r²SCAN single point with band energies (9 atoms, 243 k-points, bands at 120 k-points): 12 s on 16 vCPUs (AMD EPYC).", "Our DFT code, r²SCAN single point with density of states (9 atoms, 112 k-points, 896-point k-mesh for the density of states): 15 s on 4 vCPUs (AMD EPYC).", "Our DFT code, r²SCAN+SOC single point with density of states (9 atoms, 112 k-points, 896-point k-mesh for the density of states): 22 s on 16 vCPUs (AMD EPYC).", "Together these used 48 vCPU-minutes."]}}